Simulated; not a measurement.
{"formula": "ScAsS3", "space_group": "Pnma", "property": "point defect", "of": {"defect": "Se on As's site"}, "method": {"name": "HSE06 supercell at one k-point, with the atoms held where r²SCAN+rVV10 left them after a search in PBEsol, and corrected for its size", "program": "VASP 6.6.1, with our DFT code for the band gap and the permittivities, and pydefect 0.10.1 for the correction"}, "notes": ["Charges from +1 to −1 were calculated, in a supercell of 60 atoms whose images lie 9.5 Å apart. There, at one mean-value k-point, away from Γ, VASP relaxed eleven defect structures with PBEsol, and then, with r²SCAN+rVV10, the best at each charge that the defect held. A relaxation stops, often at its first step in the second functional, once it is predicted to gain under 4 meV more in the first or 8 meV in the second, and that gain is counted. One that runs out of steps may have up to 50 meV left. The size correction (after Kumagai and Oba) uses a static permittivity of 14 to 21 by axis.", "Only the nearest neighbours are listed, so longer bonds may be left out."], "caution": "The crystal's structure or ground state is in some doubt; see the notes after the results.", "values": {"host_band_gap_eV": 1.59, "stable_charges": [1, 0, -1], "transition_levels": [{"charges": "+1/0", "above_valence_band_eV": 0.61, "below_conduction_band_eV": 0.98}, {"charges": "0/-1", "above_valence_band_eV": 0.95, "below_conduction_band_eV": 0.64}]}, "structure": {"cell": {"a": 9.532, "b": 3.614, "c": 12.889}, "sites": [["Sc", "4c", 0.1503, 0.25, 0.0364], ["As", "4c", 0.0607, 0.25, 0.639], ["S", "4c", 0.1624, 0.25, 0.478], ["S", "4c", 0.304, 0.25, 0.2062], ["S", "4c", 0.4926, 0.25, 0.6183]], "relaxed_in": "r²SCAN+rVV10", "starting_structure": "a calculated one from the Alexandria database"}, "ground_state": {"method": "r²SCAN+rVV10", "program": "our DFT code", "energy_above_hull_meV_per_atom": 48, "magnetic_order": "none"}, "notes_on_the_results": {"notes": ["VASP then ran HSE06 on three of the defect's structures and on the perfect cell, with the atoms held. Those are the states that were stable in r²SCAN or might become so, and the hybrid hasn't tested any other charge. The valence-band top is the perfect cell's highest level, moved by r²SCAN's step from its k-point to the true top, and the gap of 1.6 eV is HSE06's by our DFT code.", "As the Fermi level rises through the gap, the defect's charge goes from +1 to 0, then −1. (+1/0) lies 0.61 eV above the valence-band top and 0.98 eV below the conduction-band bottom. (0/−1) lies 0.95 eV above the valence-band top and 0.64 eV below the conduction-band bottom.", "Counting from the valence-band top, the study from r²SCAN+rVV10's energies, in the same gap, has (+1/0) at 0.59 eV; (0/−1) at 1.03 eV.", "At a charge of +1, it has 3 S at 2.25 to 2.29 Å, where As had 3 S at 2.29 to 2.38 Å. At a charge of 0, with one unpaired electron and 78% of the atoms' spin on one Se and one S, it has 2 S at 2.22 to 2.27 Å, where As had 3 S at 2.29 to 2.38 Å (of which 1 S is now 2.85 Å away), and lies 0.3 Å off the site. At a charge of −1, it has 3 S at 2.30 to 2.55 Å, where As had 3 S at 2.29 to 2.38 Å, and lies 0.7 Å off the site.", "The remaining notes are on the crystal's structure and ground state.", "At its size, the gap in r²SCAN+rVV10 is typically 20 to 40% too narrow, by our tests, and can be under half the real one."], "on_the_method": {"known_error": "Twenty donors' levels were 0.13 eV from measured ones on average, but the eight deeper than 0.1 eV were 0.3 off and the worst 1.2."}}, "run_times": {"this_property": ["Our DFT code, r²SCAN single point, 2 runs (20 atoms): 14 s (20 k-points) and 29 s (84 k-points) on 4 vCPUs (AMD EPYC).", "Our DFT code, r²SCAN single point with band energies (20 atoms, 20 k-points, bands at 66 k-points): 11 s on 16 vCPUs (AMD EPYC).", "Our DFT code, r²SCAN single point with band energies, 5 runs (20 atoms): from 13 s (20 k-points, bands at 5 k-points) to 19 s (20 k-points, bands at 14 k-points) on 4 vCPUs (AMD EPYC), summing to 83 s.", "Our DFT code, HSE06 single point with band energies (20 atoms, 48 k-points, bands at 2 k-points): 2.0 min on 32 vCPUs (AMD EPYC).", "Our DFT code, r²SCAN DFPT Γ-point phonons, permittivity and Born charges with their ground state (20 atoms, 60 k-points, further k-points of its own for the field's response): 2.6 min on 16 vCPUs (AMD EPYC).", "pydefect, finite-size charge corrections, 12 runs: 2 to 3 s each on 4 vCPUs, summing to 25 s.", "Its runs, timed or not, include those on the perfect crystal, and the semilocal search for the defect's structures."]}}